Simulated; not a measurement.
{"formula": "Na4LiV3O8", "space_group": "C2/m", "property": "magnetic ground state among collinear orders", "method": {"name": "r²SCAN+U (U = 1 eV on V)", "program": "dft", "known_error": "On oxides and halides with a U in our tests, it told rightly whether a magnet has a net moment or is an antiferromagnet in 158 of 184, missed measured ordered moments by 0.3 μB on average, and gave an order to 10 of 11 that really have none. Its competing phases and elements may have used any of our builds. Put on one zero, their energies agreed within 0.13 meV per atom in nine of ten, but about one magnetic run in fifty ended in another state."}, "notes": ["The moments are spins alone, and a site's is that within a sphere whose radius is about 0.4 of its atom's shortest bond.", "A label such as V1 counts that element's sites, in the structure's order.", "In our tests on oxides, the gap in r²SCAN with a U missed measured ones by 0.5 eV on average, and was about as often too wide as too narrow."], "caution": "Some of these results are doubtful; see the notes after them.", "structure": {"cell": {"a": 10.227, "b": 5.988, "c": 6.292, "beta": 122.78}, "sites": [["Na", "2a", 0, 0, 0], ["Na", "2b", 0, 0.5, 0], ["Na", "4e", 0.25, 0.25, 0], ["Li", "2c", 0, 0, 0.5], ["V", "2d", 0, 0.5, 0.5], ["V", "4f", 0.25, 0.25, 0.5], ["O", "4i", 0.2411, 0, 0.699], ["O", "4i", 0.2581, 0, 0.2909], ["O", "8j", 0.0298, 0.2621, 0.3062]], "relaxed_in": "r²SCAN+U (U = 1 eV on V)", "starting_structure": "a calculated one from the Alexandria database"}, "values": {"magnetic_order": "antiferromagnetic", "kind_of_order_is_decided_in_this_method": true, "net_moment_μB_per_formula_unit": 0.0, "site_moments_μB": {"V1": [1.45, -1.45], "V2": [0.82, -0.82], "O2": [0.03, -0.03], "O3": [0.03, -0.03]}, "list_of_orders": [{"order": "spins opposed in none of the V1–V2 pairs at 2.96 Å, none of the V2–V2 pairs at 3.00 Å and all at 5.55 Å", "energy_meV_per_magnetic_atom": -0.1}, {"order": "parallel spins", "energy_meV_per_magnetic_atom": 0}, {"order": "the ground state's order (spins opposed in 1/4 of the V1–V2 pairs at 2.96 Å, half of the V2–V2 pairs at 3.00 Å and half at 5.55 Å)", "energy_meV_per_magnetic_atom": 0.1}, {"order": "spins opposed in all of the V1–V2 pairs at 2.96 Å, none of the V2–V2 pairs at 3.00 Å and all at 5.55 Å", "energy_meV_per_magnetic_atom": 9.8}]}, "ground_state": {"method": "r²SCAN+U", "program": "dft", "energy_above_hull_meV_per_atom": 55}, "notes_on_the_results": {"notes": ["By their coarse meshes of k-points, the list's energies can be several meV off.", "Spins are opposed in 1/4 of the V1–V2 pairs at 2.96 Å and in half of the V2–V2 pairs at 2.99 Å. The spins form (1 1 −1) layers 2.2 Å apart, two up and two down.", "This is the lowest state found from 12 collinear starts. The list's distances and energies, per V, are from rougher runs with fewer k-points, on the structure relaxed from parallel spins. With the two compared states relaxed and with the full k-points, this state lies 2.3 meV per V below parallel spins. The order that is lowest in the list has no final run to set against this one, so the pattern of the opposed spins is in doubt. The list leaves out further states, from +1.3 up.", "In its magnetic order, a distortion shifts atoms by up to 0.02 Å, which is averaged out in the structure that is given.", "The electrons with a U may settle in several states, and this is the lowest that a search found in this cell."]}}